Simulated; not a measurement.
{"formula": "TmYO2(CN2)", "space_group": "P3m1", "property": "effective masses", "method": {"name": "r²SCAN without spin–orbit coupling or phonons, as the bare bands' conductivity masses, averaged over each edge's carriers at 300 K", "program": "Our DFT code and BoltzTraP2 26.3.1"}, "notes": ["A carrier's mass is the harmonic mean over directions.", "The distance to the next band is the least at one k-point, among the states within 0.1 eV of the edge.", "Real 4f levels, which are left out, can lie within the gap, and then take the place of a band edge.", "The remaining notes are on the crystal's structure and ground state.", "Tm is calculated as trivalent, with its 4f electrons held in the core, so their moment and levels are left out. Its PAW file is pslibrary's, regenerated with an added f projector that was set by agreement with VASP.", "Tm's empty 4f level may really lie below the conduction band, and narrow the gap.", "The gap in r²SCAN is usually too narrow, unless a real 4f level lies inside it."], "caution": "Some of these results are doubtful; see the notes after them.", "values": {"electron_mass_mₑ": 0.75, "electron_masses_by_direction_mₑ": {"in the ab plane": 0.61, "along c": 1.4}, "electron_density_of_states_mass_mₑ": 0.77, "effective_density_of_conduction_states_at_300_K_per_cm3": 1.7e+19, "conduction_bottom_at": "Γ", "distance_to_the_next_conduction_band_eV": 1.19, "hole_mass_mₑ": 3.0, "hole_masses_by_direction_mₑ": {"in the ab plane": 2.8, "along c": 3.6}, "hole_density_of_states_mass_mₑ": 8.4, "effective_density_of_valence_states_at_300_K_per_cm3": 6.1e+20, "valence_top_at": "Γ", "distance_to_the_next_valence_band_eV": 0.0}, "structure": {"cell": {"a": 3.668, "c": 8.132}, "sites": [["Tm", "1a", 0, 0, 0], ["Y", "1b", "1/3", "2/3", 0.3532], ["C", "1c", "2/3", "1/3", 0.678], ["O", "1a", 0, 0, 0.2751], ["O", "1b", "1/3", "2/3", 0.0696], ["N", "1c", "2/3", "1/3", 0.5269], ["N", "1c", "2/3", "1/3", 0.8286]], "relaxed_in": "r²SCAN", "starting_structure": "a calculated one from the Open Quantum Materials Database"}, "ground_state": {"method": "r²SCAN", "program": "our DFT code", "energy_above_hull_meV_per_atom": 3, "magnetic_order_without_4f_moments": "none"}, "notes_on_the_results": {"on_the_method": {"known_error": "We have no test on bands as narrow as its holes', whose masses depend strongly on the functional, and whose real carriers often hop as small polarons."}}, "run_times": {"this_property": ["Our DFT code, r²SCAN single point with band energies, 6 runs (7 atoms, 108 k-points): from 7 s (bands at 1 k-point) to 21 s (bands at 320 k-points) on 4 vCPUs (Intel Xeon), summing to 83 s.", "BoltzTraP2, band interpolation and Boltzmann transport (7 atoms, 3 bands, 560 irreducible k-points): 8 s on 4 vCPUs (AMD EPYC).", "Together these used 6.1 vCPU-minutes."]}}